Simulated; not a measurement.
{"formula": "CuNb2O6", "space_group": "C2/m", "property": "altermagnetism and spin splitting", "method": {"name": "r²SCAN+U (U = 3 eV on Cu)", "program": "dft", "known_error": "Its classing of a given order agreed with a second analysis for all 137 antiferromagnets in our tests, so it is as sure as the calculated order and structure."}, "notes": ["The remaining notes are on the crystal's structure and ground state.", "In our tests on ten oxides and oxychlorides of divalent Cu, the gap in r²SCAN with a U missed measured ones by 0.4 eV on average, and was from 1.0 too narrow to 0.4 too wide.", "r²SCAN+U can choose the wrong magnetic order, or give one to a crystal that really has none."], "structure": {"cell": {"a": 9.786, "b": 3.78, "c": 6.421, "beta": 113.42}, "sites": [["Cu", "2a", 0, 0, 0], ["Nb", "4i", 0.1844, 0, 0.6529], ["O", "4i", 0.0131, 0, 0.7142], ["O", "4i", 0.3044, 0, 0.4294], ["O", "4i", 0.3453, 0, 0.9136]], "relaxed_in": "r²SCAN+U (U = 3 eV on Cu)", "starting_structure": "a calculated one from the Open Quantum Materials Database"}, "values": {"is_altermagnet": false, "largest_spin_moment_within_a_sphere_μB": 0.73}, "ground_state": {"method": "r²SCAN+U", "program": "dft", "energy_above_hull_meV_per_atom": 48, "magnetic_order": "antiferromagnetic"}, "notes_on_the_results": {"notes": ["In the calculated order, spins are parallel out to 5.25 Å, and opposed in all of the Cu–Cu pairs at 6.42 Å and in all at 6.62 Å. The real crystal's pattern can be another.", "It isn't an altermagnet, since a translation takes one spin's atoms to the other's, which makes the two spins' bands the same at every k-point. None of the orders that were searched is one.", "The remaining notes are on the crystal's structure and ground state.", "The crystal lies 48 meV per atom above another structure of this formula, a measured one (COD 1006090) in space group P2_1/c."]}}